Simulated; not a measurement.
{"formula": "SrIn2Si2O8", "space_group": "P2_1/c", "property": "band gap", "method": {"name": "HSE06, without phonons or spin–orbit coupling, but for the values that name the coupling", "program": "dft", "known_error": "In our tests on crystals other than halides to which it gave 4 to 6 eV, HSE06 missed 14 measured band gaps by 0.4 eV on average, nearly always too narrow, and 28 edges of absorption by as much, either way."}, "notes": ["Coordinates of k are in the reciprocal axes of the conventional cell."], "values": {"band_gap_eV": 4.41, "gap_type": "direct", "valence_top_at": "Γ", "conduction_bottom_at": "Γ", "least_direct_gap_eV": 4.41, "band_gap_with_spin_orbit_eV": 4.41}, "structure": {"cell": {"a": 8.53, "b": 9.529, "c": 9.653, "beta": 93.48}, "sites": [["Sr", "4e", 0.251, 0.071, 0.0914], ["In", "4e", 0.0787, 0.6651, 0.0334], ["In", "4e", 0.4154, 0.0573, 0.7037], ["Si", "4e", 0.0472, 0.1051, 0.7477], ["Si", "4e", 0.4783, 0.7081, 0.0784], ["O", "4e", 0.037, 0.0157, 0.3541], ["O", "4e", 0.0647, 0.6376, 0.6256], ["O", "4e", 0.0576, 0.2373, 0.6401], ["O", "4e", 0.2176, 0.0587, 0.817], ["O", "4e", 0.3136, 0.617, 0.0516], ["O", "4e", 0.4199, 0.2115, 0.5579], ["O", "4e", 0.4461, 0.6314, 0.6236], ["O", "4e", 0.4319, 0.1136, 0.3003]], "relaxed_in": "r²SCAN", "starting_structure": "a calculated one from the Open Quantum Materials Database"}, "ground_state": {"method": "r²SCAN", "program": "dft", "energy_above_hull_meV_per_atom": 72, "band_gap_eV": 3.25, "magnetic_order": "none"}, "notes_on_the_results": {"notes": ["The valence bands are as high at the zone-boundary point k = (0.5, 0.5, 0), to within 0.01 eV.", "Spin–orbit coupling doesn't change the gap in r²SCAN on this structure, and so is taken not to change HSE06's."]}, "run_times": {"this_property": ["HSE06 single point with band energies (52 atoms, 8 k-points, bands at 4 k-points): 69 s on 32 vCPUs (Intel Xeon).", "r²SCAN+SOC single point with band energies (52 atoms, 16 k-points, with a search for the band edges over many further k-points): 39 s on 16 vCPUs (AMD EPYC).", "Together these used 47 vCPU-minutes.", "Of these, the runs added for a study of the band edges with spin–orbit coupling (methods run: r²SCAN+SOC) used 10 vCPU-minutes.", "A calculation may also rest on runs that weren't added for it."]}}